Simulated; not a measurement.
{"formula": "InGaAs2", "space_group": "I-42d", "property": "point defect", "of": {"defect": "interstitial As"}, "method": {"name": "r²SCAN+rVV10 supercell at one k-point, searched from several starting structures in PBEsol, corrected for its size, and set against HSE06's band edges", "program": "VASP 6.6.1, with our DFT code for the band edges and the permittivity, and pydefect 0.10.1 for the correction", "known_error": "This sort of defect wasn't checked systematically, but donors' levels deeper than 0.1 eV were 0.4 eV from measured ones on average, and anion vacancies' 0.6 eV; formation energies were 0.5 eV off for Schottky and Frenkel pairs, nearly all in halides, and a like calculation of neutral oxygen vacancies was 0.8 eV off."}, "caution": "Some of these results are doubtful; see the notes after them.", "structure": {"cell": {"a": 5.875, "c": 11.654}, "sites": [["In", "4a", 0, 0, 0], ["Ga", "4b", 0, 0, 0.5], ["As", "8d", 0.2757, 0.25, 0.125]], "relaxed_in": "r²SCAN+rVV10", "starting_structure": "a calculated one from the Alexandria database"}, "values": {"host_band_gap_eV": 0.86, "stable_charges": [1, -1], "further_charges_may_be_stable": true, "transition_levels": [{"charges": "+1/-1", "above_valence_band_eV": 0.77, "below_conduction_band_eV": 0.09}], "formation_energy_with_fermi_level_at_valence_band_top_eV": {"+1": 2.4, "-1": 3.94}, "formation_energy_with_fermi_level_in_mid_gap_eV": 2.83, "growth_for_these_energies": {"favours_the_defect": "most", "chemical_potentials_from_elements_at_0_K_eV": {"As": 0.0}, "in_equilibrium_with": ["the phases into which the crystal would decompose, in its place", "elemental As"]}, "opposite_growth": {"chemical_potentials_from_elements_at_0_K_eV": {"As": -0.72}, "in_equilibrium_with": ["the phases into which the crystal would decompose, in its place", "elemental In", "solid GaAs from the Materials Project"], "adds_to_formation_energy_eV": 0.72}}, "ground_state": {"method": "r²SCAN+rVV10", "program": "our DFT code", "energy_above_hull_meV_per_atom": 8, "magnetic_order": "none"}, "notes_on_the_results": {"notes": ["Charges from +1 to −3 were calculated, in a supercell of 48 atoms whose images lie 11.0 Å apart. There, at one mean-value k-point, away from Γ, VASP relaxed 17 defect structures with PBEsol, and then, with r²SCAN+rVV10, the best at each charge that the defect held. A relaxation stops, often at its first step in the second functional, once it is predicted to gain under 4 meV more in the first or 8 meV in the second, and that gain is counted. One that runs out of steps may have up to 50 meV left. The size correction (after Kumagai and Oba) uses a static permittivity of 13.8 to 13.9 by axis, from our DFT code's perturbation theory with r²SCAN. That functional gives this crystal a direct gap of only 0.53 eV, so the permittivity is a rough one, from a coarse k-mesh that avoids the points of high symmetry.", "Aligned by the mean electrostatic potential, HSE06's valence-band top lies 0.15 eV below r²SCAN+rVV10's, and its conduction-band bottom 0.21 eV above r²SCAN+rVV10's, whose gap is 0.50 eV with the supercell's settings. Unless it is said below, a deep level stays put while those edges move, so its depth changes by that edge's shift.", "The level (+1/−1) takes more than one electron at once, but there the charge 0 lies 0.09 eV higher by a hydrogen-like estimate, so near that a negative U isn't shown.", "At a charge of −1, it has 1 Ga at 2.39 Å, 1 As at 2.40 Å and 1 In at 2.54 Å, and one As atom has moved 1.3 Å away from it. At a charge of +1, it has 2 As at 2.43 to 2.46 Å and 1 In at 2.50 Å, and one In atom has moved 1.1 Å away from it.", "These energies put the crystal 8 meV per atom above its competing phases of other formulas, which is within the functional's error, so it is taken as level with them, which narrows the chemical potentials' range or fixes them.", "With the Fermi level at the valence-band top, the formation energy is 8.95 eV at a charge of −3. By these runs that charge is never stable, and in a larger cell the defect may not keep it.", "The level (+1/−1) lies so near the conduction-band bottom that the charge −1 may not be stable. Only its likeliest places were calculated, so a lower one may have been missed. Only the nearest neighbours are listed, so longer bonds may be left out.", "The remaining notes are on the crystal's structure and ground state.", "Only estimates put some other structures of this formula higher, so one may still be lower. They rest partly on a stored DFT result in our DFT code's r²SCAN, shifted by a fit to the scale of our DFT code's r²SCAN+rVV10, and partly on a structure that a learned potential relaxed, and DFT didn't.", "At its size, the gap in r²SCAN+rVV10 is typically 20 to 40% too narrow, by our tests, and can be under half the real one."]}, "run_times": {"this_property": ["Our DFT code, r²SCAN single point, 2 runs (8 atoms): 7 s (75 k-points) and 13 s (200 k-points) on 4 vCPUs (AMD EPYC).", "Our DFT code, r²SCAN single point with band energies, 3 runs (8 atoms): from 10 s (5×5×5 k-mesh, bands at 4 k-points) to 21 s (147 k-points, bands at 70 k-points) on 4 vCPUs (AMD EPYC), summing to 42 s.", "Our DFT code, HSE06 single point (8 atoms, 75 k-points): 31 s on 16 vCPUs (AMD EPYC).", "Our DFT code, r²SCAN DFPT permittivity and Born charges with their ground state (8 atoms, 75 k-points): 9.6 min on 4 vCPUs (AMD EPYC).", "Our DFT code, r²SCAN DFPT Γ-point phonons with their ground state (8 atoms, 75 k-points): 8.4 min on 16 vCPUs (AMD EPYC).", "pydefect, finite-size charge corrections, 18 runs: 2 to 3 s each on 4 vCPUs (AMD EPYC), summing to 44 s.", "Its runs, timed or not, include those on the perfect crystal, and any on an element, but not those behind its hull of competing phases."]}}